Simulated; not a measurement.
{"formula": "NaAlSiO4", "space_group": "P2_13", "property": "elastic stiffness", "method": {"name": "r²SCAN, from the stresses under small strains with the atoms relaxed, at 0 K", "program": "dft", "known_error": "In our tests of r²SCAN on semiconductors and insulators without moments, the bulk modulus was typically 6% from the measured one (167 crystals), and the shear modulus 4%, mostly too high (57)."}, "notes": ["The remaining notes are on the crystal's structure and ground state.", "A real form can lie above another if it is made at high pressure or temperature. DFT can also misrank two forms, as r²SCAN puts rutile above anatase, and hcp Co above bcc.", "The gap in r²SCAN is typically 20 to 30% too narrow, by our tests."], "caution": "Some of these results are doubtful; see the notes after them.", "values": {"bulk_modulus_GPa": null, "shear_modulus_GPa": null, "young_modulus_GPa": null, "poisson_ratio": null, "elastically_stable": null, "elastic_constants_GPa": null, "density_g_per_cm3": 2.39}, "measured": ["Measured on NaAlSiO4 (lo-carnegieite): density 2.513 g/cm³ (294 K).", "Measured on NaAlSiO4 (nepheline, P63): density 2.62 g/cm³.", "Measured on NaAlSiO4 (nepheline, P63): density 2.623 g/cm³ (293 K)."], "structure": {"cell": {"a": 7.335}, "sites": [["Na", "4a", 0.2732, 0.2732, 0.2732], ["Al", "4a", 0.7843, 0.7843, 0.7843], ["Si", "4a", 0.5226, 0.5226, 0.5226], ["O", "4a", 0.6486, 0.6486, 0.6486], ["O", "12b", 0.0277, 0.372, 0.8343]], "relaxed_in": "r²SCAN", "starting_structure": "a calculated one from the Materials Project"}, "ground_state": {"method": "r²SCAN", "program": "dft", "energy_above_hull_meV_per_atom": 18, "magnetic_order": "none"}, "notes_on_the_results": {"notes": ["A strain of about 1% moves atoms by up to 0.59 Å, and that cell ends about 7 meV per atom below the relaxed crystal. So the crystal is unstable, or only a small barrier keeps it from a lower structure, and there are no reliable elastic constants. Atoms of the site O1, counting that element's sites in the structure's order, move furthest, one of them roughly along [021], under the strain ε₂ = −1%, ε₅ = +1.5%.", "A linear fit to the stresses all the same gives, in GPa, C₁₁ = −41.5, C₁₂ = 79.5, C₄₄ = 48.6 (atoms relaxed under strains of about 1%). By those the crystal would be mechanically unstable, but such a fit can't show that it is. These numbers may be far off, and don't count as results.", "That fit includes the lower structure's stress, so its numbers aren't this crystal's.", "The remaining notes are on the crystal's structure and ground state.", "The crystal lies 18 meV per atom above another structure of this formula, a measured one (COD 2100988) in space group Pca2_1."]}, "run_times": {"this_property": ["r²SCAN relaxation in a fixed cell for the elastic constants, 2 runs (28 atoms, 54 k-points): 40 s (8 steps) and 54 s (11 steps) on 16 vCPUs (AMD EPYC)."]}}